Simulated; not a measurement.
{"formula": "Y6Te5S", "space_group": "C2/m", "property": "electric field gradients and quadrupole couplings", "method": {"name": "r²SCAN+rVV10", "program": "dft", "known_error": "In our tests on 74 crystals, 83 quadrupole couplings of various elements lay typically 10% from the measured ones, and within 25% four times in five, though small ones can be far off."}, "notes": ["The gradients are for atoms at rest. Vzz is the tensor's principal value of largest size. A coupling is the size of eQVzz/h, for the isotope's tabulated quadrupole moment Q (Stone, IAEA, INDC(NDS)-0833, 2021). A site's number counts its element's sites in the structure's order.", "Spin–orbit coupling is left out, which can move the gradients at and beside Te. In our tests it moved some heavy elements' by next to nothing, and Bi's in Bi₂Se₃ by over half."], "caution": "Some of these results are doubtful; see the notes after them.", "structure": {"cell": {"a": 7.443, "b": 12.849, "c": 7.377, "beta": 109.35}, "sites": [["Y", "4i", 0.2873, 0, 0.7308], ["Y", "8j", 0.2182, 0.3536, 0.7209], ["Te", "2a", 0, 0, 0], ["Te", "4g", 0, 0.322, 0], ["Te", "4h", 0, 0.1641, 0.5], ["S", "2d", 0, 0.5, 0.5]], "relaxed_in": "r²SCAN+rVV10", "starting_structure": "a calculated one from the Alexandria database"}, "values": {"sites": {"Y1": {"Vzz_1e21_V_per_m2": -0.7, "asymmetry": 0.88}, "Y2": {"Vzz_1e21_V_per_m2": -0.9, "asymmetry": 0.86}, "Te1": {"Vzz_1e21_V_per_m2": -7.47, "asymmetry": 0.95}, "Te2": {"Vzz_1e21_V_per_m2": -5.23, "asymmetry": 0.32}, "Te3": {"Vzz_1e21_V_per_m2": -3.97, "asymmetry": 0.03}, "S": {"Vzz_1e21_V_per_m2": 0.43, "asymmetry": 0.13, "Vzz_axis": "towards a neighbouring Y", "isotope": "33S", "quadrupole_coupling_size_MHz": 0.715, "highest_NQR_line_MHz": 0.358}}}, "ground_state": {"method": "r²SCAN+rVV10", "program": "dft", "energy_above_hull_meV_per_atom": 21, "magnetic_order": "none"}, "notes_on_the_results": {"notes": ["By Löwdin's projections, S's p orbital along the axis of Vzz holds 1.50 electrons, and the two across it 1.51 each on average. These counts move charge from anions to cations, so they compare only between sites with like neighbours, and to about 0.03 electron. In our tests an imbalance of under 0.2 electron followed the gradient poorly.", "At Y1, Y2, Te1, Te2 and Te3, a coarser mesh of k-points may change the gradient by up to a quarter, or by 0.04 × 10²¹ V/m² where it is small.", "Where the asymmetry is near 1, Vzz's sign and axis say little."]}, "run_times": {"this_property": ["r²SCAN+rVV10 single point with electric field gradients, 2 runs (12 atoms): 13 s (288 k-points) and 29 s (576 k-points) on 16 vCPUs (AMD EPYC).", "r²SCAN+rVV10 single point (12 atoms, 288 k-points): 30 s on 16 vCPUs (AMD EPYC).", "Together these used 19 vCPU-minutes."]}}